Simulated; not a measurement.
{"title": "Co-reactant's ligand exchange, on α-cristobalite SiO₂(101) with 4.9 single silanols per nm²: first Nb(OEt)₅ monomer binds at O–H and loses OEt as EtOH; and in this step H₂O replaces the grafted group's OEt with OH, releasing EtOH", "sort": "co-reactant's ligand exchange", "process": "Steps of this sort occur in a co-reactant's half-cycle of atomic layer deposition. These molecules and this surface are one of many combinations that were calculated for comparison, and need not be a working process.", "equation": "O–Nb(OEt)₄* + H₂O → O–Nb(OH)(OEt)₃* + EtOH", "notation": "A star marks what is bound to the surface. The atoms before a grafted atom count the surface's hydrogens that its ligands have taken, and it may be bonded to more. OEt is ethoxo.", "surface": "α-cristobalite SiO₂(101) with 4.9 single silanols per nm², carrying the product of O–H* + Nb(OEt)₅ → O–Nb(OEt)₄* + EtOH. Its Nb atom is bonded to one O and one OH of the face's own", "molecules": ["Nb(OEt)₅, pentaethoxoniobium", "H₂O, water", "EtOH, ethanol"], "series": [{"series": "on α-cristobalite SiO₂(101) with 4.9 single silanols per nm²: first M(OEt)₅ binds at O–H and loses OEt as EtOH; and in this step H₂O replaces the grafted group's OEt with OH, releasing EtOH", "what_changes": "the central atom M", "here": "Nb"}, {"series": "on α-cristobalite SiO₂(101) with 4.9 single silanols per nm²: first NbL₅ binds at O–H and loses L as HL; and in this step H₂O replaces the grafted group's L with OH, releasing HL", "what_changes": "the ligand L", "here": "OEt"}, {"series": "on α-cristobalite SiO₂(101) with 4.9 single silanols per nm²: first Nb(OEt)₅ monomer binds at O–H and loses OEt as EtOH; and in this step HY replaces the grafted group's OEt with Y, releasing EtOH", "what_changes": "the molecule HY", "here": "H₂O"}, {"series": "on α-cristobalite SiO₂(101) with 4.9 single silanols per nm²: first Nb(OEt)₅ monomer binds at O–H and loses OEt as EtOH; and in this step H₂O replaces the grafted group's OEt with OH, releasing EtOH, with or without a helper, whose own adsorption counts in energies from the gas", "what_changes": "the helping molecule", "here": "none"}], "method": {"slab": "The slab was cut from the bulk crystal, with two sheets of tetrahedra. Its lowest layers are held at the bulk's places, and their cut bonds are capped with H. Its top was annealed with the learned potential PET-MAD-S 1.6, and r²SCAN+rVV10 then chose among several forms. The cell has r²SCAN+rVV10's own lattice constants. For this record DFT relaxed all but the 40 held atoms of the slab's 144 (NbSi₃₂C₈H₃₅O₆₈), in a periodic cell of 12.86 by 12.86 Å at 99° (1.63 nm²) that is 27.5 Å high. Any DFT that went into making the slab beforehand, as for its lattice constants, was done in our DFT code, another plane-wave PAW code.", "dft": "Plane-wave PAW DFT in VASP 6.6.1, with a cutoff of 500 eV, the Γ point alone, Gaussian smearing of 0.01 eV and a dipole correction. Each gas is one molecule in a box, at the same cutoff. The PAW datasets are VASP's C_GW_new, H_GW, Nb_sv_GW, O_GW_new and Si, whose projectors are applied in real space on slabs. Structures were converged on r²SCAN+rVV10's own forces, to 0.03 eV/Å unless a doubt says otherwise, by our optimiser, in which a learned potential only chooses the next point. Each energy is then a single point from a fresh start, with its total moment held at a whole number. Where a closed shell on a slab had orbitals that polarise easily, or a narrow gap, a start with opposed moments was tried too, and a triplet if that won, if the gap was narrow or, in r²SCAN+rVV10, if one atom had filled and empty levels close together. A molecule with a small gap was tried at other total moments. Other methods began from r²SCAN+rVV10's moments, and on a slab kept an open shell's total. The lowest state is given, and that search can miss a lower one. The values in HSE06-D3(BJ), rev-vdW-DF2 and RPBE are such single points on r²SCAN+rVV10's structures, and not those methods' own minima or saddles. RPBE has no dispersion term, so can put a state that dispersion binds, as it does a large adsorbed molecule, far too high. Short launches in RPBE start each run, seed its spins, and print the charges of r²SCAN+rVV10's orbitals, which they then hold still. Their energies and forces, of which VASP can warn, aren't used.", "search": "Paths were searched with the potential PET-MAD (PET-MAD-S 1.6, learned from r²SCAN without spin), with D3(BJ) added. From 12 choices of reacting atoms it relaxed 224 poses with the bonds half made, tried to climb from 32 of them to saddles, and drove the bonds from 20 other starts, and found 20 paths, repeats included. The choices were of these sorts: at the grafted Nb, with the molecule's hydrogen going straight to the OEt; at the grafted Nb, with the molecule's proton passed on by an OH bonded to one Si; at the grafted Nb, with the molecule's proton passed on by an OH bonded to one Nb and one Si. A second learned potential made 192 further searches for saddles and relaxed 200 poses of the adsorbed gas. 6 of the lowest paths were then tried in DFT. The record gives one that runs downhill from the gas if there is one, and otherwise the lowest, preferring those without side reactions. Each saddle has a negative curvature in DFT, and was followed down on both sides. A lower path, or another reaction altogether, may exist. Any barrier between the gas and the path's start wasn't searched for in DFT.", "clusters": "A value “on a cluster” is the slab's in HSE06-D3(BJ), plus the named method's less HSE06-D3(BJ)'s on C2H19NbO8Si2, which is cut from each structure around the reacting atoms, with H on its 10 cut bonds. A gas is its own cluster. Those runs are PySCF's, all-electron and scalar-relativistic (X2C), with density fitting and no counterpoise correction. The functionals are in x2c-TZVPPall with added diffuse functions, and the VV10 and rVV10 terms are evaluated on densities that were converged without them. Whatever the cluster leaves out, such as most of a molecule's binding by dispersion, stays the hybrid's. As a test of the cut, the change from r²SCAN+rVV10 to HSE06-D3(BJ) in the barrier differs by 0.06 eV between cluster and slab, or 24% of that value. In six other cases, ωB97M-V's values on a cluster lay a mean 0.07 eV (6%) from its values on the whole slab in our DFT code, mostly binding more, and 0.19 eV (25%) for one adsorption.", "zero_point_terms": "They are harmonic, from the vibrations of 17 atoms at and around the reacting bonds, with all the others held. Each is for r²SCAN+rVV10's own states, and needn't suit a method whose value is between others. None is given for a value whose free molecule isn't wholly among those atoms. DFT's are from central differences of 0.03 Å, which soften the turning of an X–H, so that a free H₂'s or HF's reads up to about 200i cm⁻¹. "}, "known_errors": ["This sort of step missed our check against measurements. Against 4 measured apparent activation energies, of silanes with silica's OH and of water with Al–CH₃, with zero-point terms added, r²SCAN+rVV10 was off by 0.27 eV on average (31% of their mean size), and too low in 2. On the same structures the error was 0.26 eV (30%) in HSE06-D3(BJ), 0.28 eV (33%) in rev-vdW-DF2, 0.48 eV (56%) in RPBE. Of 5 differences over 0.3 eV between those cases, r²SCAN+rVV10 had the right sign in 3, and was off by 0.45 eV (55%) on average. One reference was measured in supercritical CO₂, and one is our slope through two measured rates. No barrier of a metal precursor, or on a nitride, was checked. As a rough test of energies, one molecule's ligand exchanges in r²SCAN+rVV10 released this share of a whole cycle's measured heat, which includes the film's condensation: 72% for Al₂O₃. These checks, and any counts of repeated searches, are from calculations in our DFT code, another code. On our DFT code's structures for 81 cases, VASP's barriers and energies differed from that code's by a mean 0.016 eV in r²SCAN+rVV10 (1.4% of their mean size), by 0.009 eV or less in HSE06-D3(BJ) and RPBE (under 1%), and by 0.031 eV in rev-vdW-DF2 (3%). In the 38 quickest of 64 cases that were repeated whole, r²SCAN+rVV10's values differed by a median 0.013 eV (1%). But three of those searches ended with another path or site, and had values up to fourfold, or 1.5 eV, apart.", "In 97 random steps of this kind, searched with one potential, a second search with twice the tries found a path more than 0.1 eV lower, or one with no barrier, in 16, where barriers averaged 0.9 eV. Three slower ones hadn't ended, and neither search can find a mechanism that wasn't among its routes.", "In our DFT code, a finer k-mesh moved barriers and reaction energies by under 0.01 eV on average (under 1%), and by 0.17 eV at most.", "Energies are electronic ones, extrapolated to no smearing, with no zero-point, thermal or entropy terms and no spin–orbit coupling. They hold for this slab and coverage, and the slab's size wasn't varied for this case."], "doubts": ["Some of these results are doubtful; see the notes after them."], "reacting_bonds": {"site_and_mechanism": "at the grafted Nb, with the molecule's proton passed on by an OH bonded to one Si", "bonds_to_form": ["Nb112–O145", "H146–O105", "H109–O139"], "bonds_to_break": ["O145–H146", "O105–H109"], "bonds_free_to_break_or_stay": ["Nb112–O139"]}, "outcome": "One saddle was found on the path. The path's largest rise is from the adsorbed complex to the products apart.", "values": [{"quantity": "barrier", "definition": "The energy of the saddle less that of the adsorbed complex. The path itself starts 0.21 eV above the latter, and no barrier between those two was calculated.", "eV": {"r²SCAN+rVV10": 0.26, "HSE06-D3(BJ)": 0.26, "rev-vdW-DF2": 0.29, "RPBE": 0.21, "ωB97M-V on a cluster": 0.31}, "agreement": "The slab's 3 methods with dispersion span 0.03 eV, or 12% of r²SCAN+rVV10's value.", "zero_point_term_to_add_eV": {"r²SCAN+rVV10": -0.09}}, {"quantity": "saddle's energy from the gas", "definition": "The energy of the saddle less that of the reactants apart. It's negative where the saddle lies below the gas's level.", "eV": {"r²SCAN+rVV10": -0.61, "HSE06-D3(BJ)": -0.54, "rev-vdW-DF2": -0.53, "RPBE": -0.12, "ωB97M-V on a cluster": -0.48}, "agreement": "The slab's 3 methods with dispersion agree on the sign, and span 0.08 eV, or 13% of r²SCAN+rVV10's value. RPBE, without dispersion, has the same sign as r²SCAN+rVV10.", "zero_point_term_to_add_eV": {"r²SCAN+rVV10": 0.02}}, {"quantity": "reverse barrier", "definition": "The energy of the saddle less that of the path's end.", "eV": {"r²SCAN+rVV10": 0.18, "HSE06-D3(BJ)": 0.23, "rev-vdW-DF2": 0.17, "RPBE": 0.33, "ωB97M-V on a cluster": 0.3}, "agreement": "The slab's 3 methods with dispersion span 0.06 eV, or 33% of r²SCAN+rVV10's value.", "zero_point_term_to_add_eV": {"r²SCAN+rVV10": -0.12}}, {"quantity": "largest rise", "definition": "Each method's own largest rise from one state to a later one, between the reactants and the products, among the states that it calculated. In r²SCAN+rVV10 it's from the adsorbed complex to the products apart.", "eV": {"r²SCAN+rVV10": 1.5, "HSE06-D3(BJ)": 1.29, "rev-vdW-DF2": 1.44, "RPBE": 0.37, "ωB97M-V on a cluster": 1.36}, "agreement": "The slab's 3 methods with dispersion span 0.21 eV, or 14% of r²SCAN+rVV10's value."}, {"quantity": "adsorption energy", "definition": "The energy of the adsorbed complex less that of the reactants apart. It's negative where the gas binds, before it reacts. Only places near the reacting sites were searched.", "eV": {"r²SCAN+rVV10": -0.87, "HSE06-D3(BJ)": -0.81, "rev-vdW-DF2": -0.82, "RPBE": -0.33, "ωB97M-V on a cluster": -0.79}, "agreement": "The slab's 3 methods with dispersion agree on the sign, and span 0.06 eV, or 7% of r²SCAN+rVV10's value. RPBE, without dispersion, has the same sign as r²SCAN+rVV10.", "zero_point_term_to_add_eV": {"r²SCAN+rVV10": 0.12}}, {"quantity": "reaction energy", "definition": "The energy of the products apart less that of the reactants apart. It's negative where the step releases energy. The surface after was relaxed from this path's end, and may not be in its lowest form.", "eV": {"r²SCAN+rVV10": 0.63, "HSE06-D3(BJ)": 0.49, "rev-vdW-DF2": 0.62, "RPBE": -0.07, "ωB97M-V on a cluster": 0.57}, "agreement": "The slab's 3 methods with dispersion agree on the sign, and span 0.14 eV, or 22% of r²SCAN+rVV10's value. RPBE, without dispersion, has the opposite sign to r²SCAN+rVV10."}, {"quantity": "reaction energy to the lowest product found", "definition": "The same equation's energy, to the lowest product of a separate search over sites and conformers, which a learned potential proposed and DFT relaxed. No path to that product was calculated. This case's series take this value. Its route or site, before it relaxed: at the grafted Nb, with the molecule's proton passed on by an OH bonded to one Si. In it O97 is bonded to H146 and Si73; Nb112 is bonded to O115, O123, O139, O98, O145 and O104; O145 is bonded to H147 and Nb112; H146 is bonded to O97.", "eV": {"r²SCAN+rVV10": 0.11, "HSE06-D3(BJ)": 0.08, "rev-vdW-DF2": 0.12, "RPBE": -0.27}, "agreement": "The slab's 3 methods with dispersion agree on the sign, and span 0.04 eV, or 36% of r²SCAN+rVV10's value. RPBE, without dispersion, has the opposite sign to r²SCAN+rVV10."}, {"quantity": "reaction energy before anything leaves", "definition": "The energy of the path's end less that of the reactants apart.", "eV": {"r²SCAN+rVV10": -0.8, "HSE06-D3(BJ)": -0.77, "rev-vdW-DF2": -0.7, "RPBE": -0.44, "ωB97M-V on a cluster": -0.77}, "agreement": "The slab's 3 methods with dispersion agree on the sign, and span 0.10 eV, or 13% of r²SCAN+rVV10's value. RPBE, without dispersion, has the same sign as r²SCAN+rVV10.", "zero_point_term_to_add_eV": {"r²SCAN+rVV10": 0.15}}, {"quantity": "desorption energy of what leaves", "definition": "The energy of the products apart less that of the path's end. It includes the surface's relaxation afterwards, and no barrier to it was searched for.", "eV": {"r²SCAN+rVV10": 1.43, "HSE06-D3(BJ)": 1.26, "rev-vdW-DF2": 1.32, "RPBE": 0.37, "ωB97M-V on a cluster": 1.34}, "agreement": "The slab's 3 methods with dispersion agree on the sign, and span 0.17 eV, or 12% of r²SCAN+rVV10's value. RPBE, without dispersion, has the same sign as r²SCAN+rVV10."}], "rate_constants": {"about": "log₁₀ of rates in s⁻¹ over one saddle at one site, by harmonic transition-state theory. Each takes its method's energies, and r²SCAN+rVV10's quantum vibrations of the atoms that the zero-point terms cover, with those under 50 cm⁻¹ raised to that. The spread is that of the methods with dispersion. It isn't the whole error, since tunnelling, other paths, anharmonic motion and the other atoms' entropy are left out. None is given where a barrier is too low for the theory, or from a molecule that the method binds by under 3kT. They haven't been checked against measurements, and aren't rates of growth or etching.", "tables": [{"of": "From the gas over the saddle. It's for a free site and an ideal gas at 1 Torr, and holds while adsorbed molecules mostly desorb again. None is given where they would mostly fill the site. The products lie above this saddle, so the whole step can be far slower.", "rates": [{"celsius": 400, "log10_per_second": {"r²SCAN+rVV10": null, "HSE06-D3(BJ)": null, "rev-vdW-DF2": null, "RPBE": 2.3, "ωB97M-V on a cluster": 5.0}}]}, {"of": "From the adsorbed complex over the saddle. The molecule can desorb instead, so this doesn't rank gases by how readily they react. The products lie above this saddle, so the whole step can be far slower.", "rates": [{"celsius": 100, "log10_per_second": {"r²SCAN+rVV10": 10.2, "HSE06-D3(BJ)": 10.2, "rev-vdW-DF2": 9.8, "RPBE": 10.8, "ωB97M-V on a cluster": 9.5}, "spread_in_decades": 0.7}, {"celsius": 200, "log10_per_second": {"r²SCAN+rVV10": 10.7, "HSE06-D3(BJ)": 10.6, "rev-vdW-DF2": 10.4, "RPBE": 11.2, "ωB97M-V on a cluster": 10.1}, "spread_in_decades": 0.6}, {"celsius": 300, "log10_per_second": {"r²SCAN+rVV10": 11.0, "HSE06-D3(BJ)": 11.0, "rev-vdW-DF2": 10.7, "RPBE": 11.4, "ωB97M-V on a cluster": 10.5}, "spread_in_decades": 0.5}, {"celsius": 400, "log10_per_second": {"r²SCAN+rVV10": 11.2, "HSE06-D3(BJ)": 11.2, "rev-vdW-DF2": 11.0, "RPBE": 11.5, "ωB97M-V on a cluster": 10.8}, "spread_in_decades": 0.4}]}, {"of": "Backwards from the path's end over the saddle. The molecule can desorb instead, so this doesn't rank gases by how readily they react.", "rates": [{"celsius": 100, "log10_per_second": {"r²SCAN+rVV10": 11.8, "HSE06-D3(BJ)": 11.2, "rev-vdW-DF2": 12.0, "RPBE": 9.9, "ωB97M-V on a cluster": 10.3}, "spread_in_decades": 1.7}, {"celsius": 200, "log10_per_second": {"r²SCAN+rVV10": 12.0, "HSE06-D3(BJ)": 11.5, "rev-vdW-DF2": null, "RPBE": 10.5, "ωB97M-V on a cluster": 10.8}}, {"celsius": 300, "log10_per_second": {"r²SCAN+rVV10": 12.1, "HSE06-D3(BJ)": 11.7, "rev-vdW-DF2": null, "RPBE": 10.9, "ωB97M-V on a cluster": 11.1}}, {"celsius": 400, "log10_per_second": {"r²SCAN+rVV10": 12.2, "HSE06-D3(BJ)": 11.9, "rev-vdW-DF2": null, "RPBE": 11.2, "ωB97M-V on a cluster": 11.4}}]}]}, "notes": ["HSE06-D3(BJ)'s exact exchange is on VASP's coarser grid (PRECFOCK = Fast). "], "states": {"about": "All of these are r²SCAN+rVV10's, unless a key names another method. An atom's number is its place in the cell, and a bonded neighbour is any atom within about 1.3 times the sum of the covalent radii, which at a saddle can be a mere contact. Energies count from the surface before the step, with any arriving gas far away. An imaginary wavenumber is from DFT's curvature along a direction that the optimiser's model gave, so its size is roughly a lower limit. Stiff vibrations are the harmonic ones above 1300 cm⁻¹, of the atoms around the reacting bonds alone. A slab's gap and edges are those of the whole thin slab at its k-points, surface states and underside included, so they aren't the material's own. Where a molecule has no bound empty level, its LUMO is a state of its box. The dipole is the whole cell's, and is positive where its positive end is on top. Bader's charges are from VASP's smooth valence density, in basins that critic2 found, and in tests lay up to 0.23 e from those of our DFT code (about 6% of Si's, and 10% of H's). ", "in_order": [{"state": "the surface before the step", "is": "a minimum", "lengths_Å": {"H109–O139": 1.68, "O105–H109": 0.99, "Nb112–O139": 1.95}, "stiff_vibrations_per_cm": [1376, 1486, 2997, 3043, 3197, 3675], "bonded_neighbours_Å": {"O105": "H109 0.99, Si82 1.62", "H109": "O105 0.99", "Nb112": "O115 1.86, O123 1.90, O139 1.95, O98 1.97, O131 2.01, O104 2.46", "O139": "C138 1.43, Nb112 1.95"}, "bader_charges_e": {"O105": -1.49, "H109": 0.68, "Nb112": 2.84, "O139": -1.16}, "gap_eV": {"r²SCAN+rVV10": 4.22, "HSE06-D3(BJ)": 5.36}, "band_edges_from_the_vacuum_eV": {"r²SCAN+rVV10": {"highest_filled": -6.6, "lowest_empty": -2.37}, "HSE06-D3(BJ)": {"highest_filled": -7.42, "lowest_empty": -2.06}}, "dipole_e_Å": 0.42}, {"state": "the arriving gas", "is": "a molecule of H₂O", "lengths_Å": {"O145–H146": 0.96}, "stiff_vibrations_per_cm": [1629, 3778, 3882], "bonded_neighbours_Å": {"O145": "H146 0.96, H147 0.96", "H146": "O145 0.96"}, "bader_charges_e": {"O145": -1.25, "H146": 0.62}, "homo_lumo_gap_eV": {"r²SCAN+rVV10": 7.19, "HSE06-D3(BJ)": 7.95}}, {"state": "the adsorbed complex", "is": "a minimum off the path, the lowest that was found with the gas whole, which may lie at another site", "energy_eV": -0.87, "lengths_Å": {"O145–H146": 0.97, "O145–H108": 1.58, "H147–O97": 1.75}, "bonded_neighbours_Å": {"O97": "H101 1.02, Si73 1.62", "H108": "O104 1.02", "O145": "H146 0.97, H147 0.98", "H146": "O145 0.97", "H147": "O145 0.98"}, "bader_charges_e": {"O97": -1.51, "H108": 0.69, "O145": -1.37, "H146": 0.68, "H147": 0.71, "sum over the atoms from the gas": 0.02}, "gap_eV": {"r²SCAN+rVV10": 4.12, "HSE06-D3(BJ)": 5.25}, "dipole_e_Å": 0.45}, {"state": "the path's start", "is": "a minimum", "energy_eV": -0.66, "lengths_Å": {"Nb112–O145": 2.34, "H146–O105": 1.59, "H109–O139": 1.54, "O145–H146": 1.0, "O105–H109": 1.03, "Nb112–O139": 2.1}, "other_bonds_since_the_reactants": "O104–Nb112 parted"}, {"state": "the saddle", "is": "a saddle", "energy_eV": -0.61, "lengths_Å": {"Nb112–O145": 2.29, "H146–O105": 1.44, "H109–O139": 1.19, "O145–H146": 1.05, "O105–H109": 1.22, "Nb112–O139": 2.19}, "angles_deg": {"H146–O145–Nb112": 106, "O139–Nb112–O145": 83, "O145–H146–O105": 168, "H109–O105–H146": 85, "O105–H109–O139": 166, "Nb112–O139–H109": 109}, "imaginary_wavenumber_per_cm": 318, "bonded_neighbours_Å": {"O105": "H109 1.22, Si82 1.60", "H109": "O139 1.19, O105 1.22", "Nb112": "O115 1.85, O131 1.87, O123 1.89, O98 1.97, O139 2.19, O145 2.29", "O139": "H109 1.19, C138 1.45, Nb112 2.19", "O145": "H147 0.97, H146 1.05, Nb112 2.29", "H146": "O145 1.05"}, "bader_charges_e": {"O105": -1.49, "H109": 0.65, "Nb112": 2.84, "O139": -1.21, "O145": -1.35, "H146": 0.69}, "gap_eV": {"r²SCAN+rVV10": 4.52, "HSE06-D3(BJ)": 5.64}, "dipole_e_Å": 0.5, "other_bonds_since_the_reactants": "O104–Nb112 parted"}, {"state": "the path's end", "is": "a minimum", "energy_eV": -0.8, "lengths_Å": {"Nb112–O145": 2.11, "H146–O105": 1.02, "H109–O139": 0.99, "O145–H146": 1.53, "O105–H109": 1.69, "Nb112–O139": 2.36}, "bonded_neighbours_Å": {"O105": "H146 1.02, Si82 1.62", "H109": "O139 0.99", "Nb112": "O115 1.84, O123 1.89, O131 1.89, O98 1.98, O145 2.11, O139 2.36", "O139": "H109 0.99, C138 1.45, Nb112 2.36", "O145": "H147 0.97, Nb112 2.11", "H146": "O105 1.02"}, "bader_charges_e": {"O105": -1.53, "H109": 0.67, "Nb112": 2.85, "O139": -1.22, "O145": -1.3, "H146": 0.71}, "gap_eV": {"r²SCAN+rVV10": 4.55, "HSE06-D3(BJ)": 5.65}, "dipole_e_Å": 0.5, "other_bonds_since_the_reactants": "O104–Nb112 parted"}, {"state": "the surface after the step", "is": "a minimum", "lengths_Å": {"Nb112–O145": 2.05, "H146–O105": 0.99, "O145–H146": 1.66}, "stiff_vibrations_per_cm": [3221, 3644, 3843], "bonded_neighbours_Å": {"O105": "H146 0.99, Si82 1.60", "Nb112": "O115 1.83, O123 1.88, O131 1.88, O98 1.97, O145 2.05", "O145": "H147 0.97, Nb112 2.05", "H146": "O105 0.99"}, "bader_charges_e": {"O105": -1.52, "Nb112": 2.81, "O145": -1.3, "H146": 0.7}, "gap_eV": {"r²SCAN+rVV10": 4.57, "HSE06-D3(BJ)": 5.68}, "band_edges_from_the_vacuum_eV": {"r²SCAN+rVV10": {"highest_filled": -6.94, "lowest_empty": -2.38}, "HSE06-D3(BJ)": {"highest_filled": -7.74, "lowest_empty": -2.06}}, "dipole_e_Å": 0.49, "other_bonds_since_the_reactants": "O104–Nb112 parted"}, {"state": "the leaving gas", "is": "a molecule of C₂H₆O", "lengths_Å": {"H109–O139": 0.96}, "stiff_vibrations_per_cm": [1429, 1511, 2962, 2994, 3808], "bonded_neighbours_Å": {"H109": "O139 0.96", "O139": "H109 0.96, C138 1.43"}, "bader_charges_e": {"H109": 0.61, "O139": -1.18}, "homo_lumo_gap_eV": {"r²SCAN+rVV10": 6.29, "HSE06-D3(BJ)": 6.94}}]}, "structures": {"about": "Positions in Å of the reacting groups and the atoms that hold them, with the vacuum along +z. The slab is periodic in its plane, so two bonded atoms may be printed a cell apart. The minima and saddles are r²SCAN+rVV10's.", "the path's start": "Si82 3.45 2.75 12.79; O98 3.43 -1.54 13.91; O105 3.27 2.10 14.26; H109 3.95 1.41 14.61; Nb112 3.23 -1.24 15.85; O115 1.74 -2.37 15.96; O123 2.85 -0.29 17.44; O131 4.57 -2.42 16.40; C137 6.36 1.90 15.86; C138 5.29 1.00 16.45; O139 4.61 0.27 15.41; H140 6.83 2.49 16.66; H141 7.14 1.33 15.36; H142 5.93 2.60 15.14; H143 4.56 1.59 17.01; H144 5.74 0.28 17.15; O145 1.63 0.24 14.99; H146 2.14 1.05 14.69; H147 1.37 -0.18 14.16", "the saddle": "Si82 3.44 2.73 12.82; O98 3.42 -1.54 13.91; O105 3.30 2.05 14.26; H109 4.06 1.23 14.74; Nb112 3.15 -1.20 15.84; O115 1.69 -2.34 15.96; O123 2.78 -0.20 17.39; O131 4.54 -2.32 16.40; C137 6.38 1.95 15.85; C138 5.30 1.07 16.43; O139 4.59 0.37 15.38; H140 6.86 2.52 16.65; H141 7.15 1.37 15.34; H142 5.95 2.67 15.14; H143 4.58 1.66 17.01; H144 5.72 0.31 17.10; O145 1.68 0.30 14.92; H146 2.26 1.11 14.61; H147 1.41 -0.13 14.08", "the path's end": "Si82 3.45 2.79 12.80; O98 3.37 -1.61 13.91; O105 3.36 2.19 14.30; H109 4.38 0.96 14.88; Nb112 2.86 -1.24 15.79; O115 1.42 -2.38 15.89; O123 2.57 -0.18 17.33; O131 4.24 -2.38 16.40; C137 6.48 1.74 16.10; C138 5.35 0.87 16.59; O139 4.68 0.22 15.47; H140 6.95 2.25 16.95; H141 7.25 1.16 15.58; H142 6.11 2.51 15.42; H143 4.61 1.44 17.15; H144 5.70 0.05 17.23; O145 1.77 0.29 14.84; H146 2.62 1.52 14.50; H147 1.60 -0.05 13.95"}, "notes_on_the_results": {"doubts": ["This path's product lies 0.5 eV above the lowest that was found in r²SCAN+rVV10, so the rise to it is this path's alone, and the step's may be far lower."]}, "run_times": ["search for the lowest product with the learned potential PET-MAD and D3(BJ), 2 runs (147 to 153 atoms): 863 to 991 s each on 16 vCPUs (AMD EPYC, Intel Xeon).", "first guesses at the step's saddles with the learned potential PET-MAD and D3(BJ), 2 runs (147 to 153 atoms): 589 to 742 s each on 16 vCPUs (AMD EPYC, Intel Xeon).", "relaxations with a learned potential, and not DFT, 3 runs (138 to 147 atoms): 46 to 61 s each on one shared H100.", "checks of the proposed structures with the learned potential PET-MAD and D3(BJ), 3 runs (147 to 153 atoms): 63 to 510 s each on 8 vCPUs (AMD EPYC, Intel Xeon).", "search for the step's paths with the learned potential PET-MAD and D3(BJ) (147 atoms): 9,808 s on 16 vCPUs (AMD EPYC).", "searches for saddles and their ends with a learned potential, and not DFT, 3 runs (147 atoms): 35 to 660 s each on one shared H100.", "single points of a molecule or a capped cluster in HSE06-D3(BJ), ωB97M-V, r²SCAN+rVV10, in a triple-zeta basis, in PySCF, 5 runs (23 to 32 atoms): 260 to 465 s each on 16 vCPUs (AMD EPYC, Intel Xeon).", "single points of a molecule or a capped cluster in HSE06-D3(BJ), ωB97M-V, r²SCAN+rVV10, in a triple-zeta basis, in PySCF, 2 runs (3 to 9 atoms): 15 to 29 s each on 8 vCPUs (AMD EPYC, Intel Xeon)."]}